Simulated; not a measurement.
{"formula": "LiSrAgGeS4", "space_group": "I-4", "property": "refractive index and optical absorption", "method": {"name": "r²SCAN by independent particles, moved to HSE06's gap, without excitons, local fields, phonons or spin–orbit coupling", "program": "dft", "known_error": "In our tests on 54 crystals with direct gaps over 1.2 eV, it missed the refractive index measured below the gap by 3% on average, while Abbe numbers were about a quarter too high, and absorption near the edge was often only half the measured."}, "notes": ["The onsets share the error of HSE06's gap. In our tests on 80 compounds of Cu or Ag, HSE06 missed the measured gap by 0.35 eV on average, and was usually too narrow.", "Coordinates of k are in the reciprocal axes of the conventional cell.", "The remaining notes are on the crystal's structure and ground state.", "r²SCAN puts Cu's and Ag's filled d levels too high, so such a compound's gap is typically 0.6 to 1.1 eV too narrow, and can close."], "structure": {"cell": {"a": 6.679, "c": 7.802}, "sites": [["Li", "2a", 0, 0, 0], ["Ag", "2b", 0, 0, 0.5], ["Sr", "2c", 0, 0.5, 0.25], ["Ge", "2d", 0, 0.5, 0.75], ["S", "8g", 0.1846, 0.2987, 0.9112]], "relaxed_in": "r²SCAN", "starting_structure": "a calculated one from the Open Quantum Materials Database"}, "values": {"refractive_index_at_long_wavelengths": 2.27, "electronic_permittivity": 5.16, "refractive_index_at_589_nm": 2.37, "refractive_index_at_589_nm_by_polarisation": {"across c": 2.41, "along c": 2.29}, "birefringence_at_long_wavelengths": 0.099, "birefringence_at_589_nm": 0.12, "abbe_number": null, "onset_of_direct_absorption_at_1_per_μm_eV": 3.49, "onset_above_band_gap_eV": 1.05, "onset_of_direct_absorption_at_10_per_μm_eV": 3.7, "direct_absorption_at_589_nm_per_μm": 0, "efficiency_of_an_ideal_solar_cell_0.5_μm_thick_by_direct_absorption_percent": 2.0}, "ground_state": {"method": "r²SCAN", "program": "dft", "energy_above_hull_meV_per_atom": 1, "magnetic_order": "none"}, "notes_on_the_results": {"notes": ["Every transition is moved up by 0.71 eV, which makes the least direct gap 2.44 eV, as in HSE06. That is also its band gap.", "The transition across r²SCAN's least direct gap, at the zone-boundary point k = (0, 0, 1), is forbidden or nearly so: its Kane energy 2|p|²/m is under 0.01 eV. The first transition at that point whose mean Kane energy is 1 eV or more lies 2.18 eV higher.", "Direct absorption that is under 1 per μm, but can still matter in a thick piece, begins at the least direct gap of 2.44 eV.", "Some polarisation reaches 1 per μm at 3.43 eV, and at 3.60 eV all of them do, a spread of 0.16 eV. By axis, it is first reached at 3.43 eV across c and 3.60 eV along c.", "Up to 9 eV, the mean ε₂, smoothed by 0.1 eV, has peaks of 1.6 at 3.8 eV, 5.4 at 4.9 eV and 9.2 at 7.0 eV.", "The mean index rises by 0.0838 from 656 to 486 nm, for an Abbe number of 16.4, which doesn't count, since the crystal absorbs at or near those wavelengths.", "Sunlight (AM1.5G) offers 7.0 mA/cm² above the band gap of 2.44 eV, of which a film 500 nm thick on a mirror, with no reflection at its front, absorbs 1.0. With only the radiative loss of a perfect absorber with that gap, a film's efficiency would be 2.0%."]}, "run_times": {"this_property": ["HSE06 single point (8 atoms, 4×4×4 k-mesh): 10 s on 16 vCPUs (AMD EPYC).", "r²SCAN single point with independent-particle optics (8 atoms, 108 k-points, 74 bands, k·p interpolation between the k-points): 46 s on 4 vCPUs (AMD EPYC).", "r²SCAN single point with independent-particle optics (8 atoms, 108 k-points, 1 k-point for the optics, 19 empty bands): 15 s on 4 vCPUs (AMD EPYC).", "Together these used 6.7 vCPU-minutes."]}}